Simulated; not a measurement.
{"formula": "Ca3Rh2As4", "space_group": "C2/m", "property": "plasma frequency and Fermi velocity", "method": {"name": "r²SCAN", "program": "The DFT code and BoltzTraP2 26.3.1", "known_error": "In our tests on 28 metals, its plasma frequencies missed the measured ones by 13% in the median and were mostly too high, most of all in the magnets Fe and FeSn, at 1.7 and 2.6 times the measured."}, "notes": ["BoltzTraP2 interpolated the bands from 853 irreducible k-points. The sums over the Fermi surface are at 300 K, without spin–orbit coupling. The plasma frequency is Drude's, unscreened. All electrons are taken to have one mean free path λ, which isn't calculated. Correlations that make electrons heavier are left out."], "structure": {"cell": {"a": 11.179, "b": 4.263, "c": 8.431, "beta": 111.18}, "sites": [["Ca", "2a", 0, 0, 0], ["Ca", "4i", 0.3794, 0, 0.2945], ["Rh", "4i", 0.3051, 0, 0.623], ["As", "4i", 0.0952, 0, 0.3895], ["As", "4i", 0.2949, 0, 0.9113]], "relaxed_in": "r²SCAN", "starting_structure": "a calculated one from the Alexandria database"}, "values": {"plasma_frequency_eV": 2.51, "rms_fermi_velocity_1e5_m_per_s": 3.93, "resistivity_times_mean_free_path_1e-16_ohm_m2": 32.6, "lowest_plasma_frequency_eV": 0.91, "highest_plasma_frequency_eV": 3.41, "resistivity_times_mean_free_path_along_best_axis_1e-16_ohm_m2": 17.1, "resistivity_times_mean_free_path_along_worst_axis_1e-16_ohm_m2": 212}, "ground_state": {"method": "r²SCAN", "program": "dft", "energy_above_hull_meV_per_atom": 87, "magnetic_order": "none"}, "notes_on_the_results": {"notes": ["The plasma frequency is 3.41 eV along b, 2.55 at 19° from [10−1] and 0.91 at 2° from [101], with a root mean square of 2.51. On their own k-mesh, these sums have 0.33 states per eV and atom at the Fermi level.", "The resistivity times λ is 17.1 × 10⁻¹⁶ Ω m² along b, 34.7 at 20° from c and 212 at 20° from the normal to the bc plane, with a harmonic mean of 32.6."]}, "run_times": {"this_property": ["r²SCAN single point with band energies, 5 runs (9 atoms, 240 k-points): from 11 s (bands at 134 k-points) to 27 s (bands at 314 k-points) on 16 vCPUs (AMD EPYC), summing to 99 s.", "BoltzTraP2, band interpolation and Boltzmann transport, 3 runs (9 atoms, 6 bands): from 3 s (134 irreducible k-points) to 6 s (853 irreducible k-points) on 4 vCPUs (AMD EPYC), summing to 13 s.", "Together these used 27 vCPU-minutes."]}}